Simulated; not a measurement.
{"formula": "LaScZn2In2", "space_group": "P3m1", "property": "electric field gradients and quadrupole couplings", "method": {"name": "r²SCAN", "program": "dft", "known_error": "In our tests on 74 crystals, 83 quadrupole couplings of various elements lay typically 10% from the measured ones, and within 25% four times in five, though small ones can be far off."}, "notes": ["The gradients are for atoms at rest. Vzz is the tensor's principal value of largest size. A coupling is the size of eQVzz/h, for the isotope's tabulated quadrupole moment Q (Stone, IAEA, INDC(NDS)-0833, 2021). A site's number counts its element's sites in the structure's order.", "Spin–orbit coupling is left out, which can move the gradients at and beside In. In our tests it moved some heavy elements' by next to nothing, and Bi's in Bi₂Se₃ by over half."], "caution": "Some of these results are doubtful; see the notes after them.", "structure": {"cell": {"a": 4.601, "c": 7.511}, "sites": [["La", "1a", 0, 0, 0], ["Sc", "1a", 0, 0, 0.4983], ["Zn", "1b", "1/3", "2/3", 0.3253], ["Zn", "1c", "2/3", "1/3", 0.7644], ["In", "1b", "1/3", "2/3", 0.7015], ["In", "1c", "2/3", "1/3", 0.2549]], "relaxed_in": "r²SCAN", "starting_structure": "a calculated one from the Open Quantum Materials Database"}, "values": {"sites": {"La": {"Vzz_1e21_V_per_m2": -3.44, "asymmetry": 0.0, "isotope": "139La", "quadrupole_coupling_size_MHz": 17.1, "highest_NQR_line_MHz": 3.67}, "Sc": {"Vzz_1e21_V_per_m2": -1.76, "asymmetry": 0.0, "isotope": "45Sc", "quadrupole_coupling_size_MHz": 9.34, "highest_NQR_line_MHz": 2.0}, "Zn1": {"Vzz_1e21_V_per_m2": 1.56, "asymmetry": 0.0, "isotope": "67Zn", "quadrupole_coupling_size_MHz": 4.61, "highest_NQR_line_MHz": 1.38}, "Zn2": {"Vzz_1e21_V_per_m2": 5.31, "asymmetry": 0.0, "isotope": "67Zn", "quadrupole_coupling_size_MHz": 15.7, "highest_NQR_line_MHz": 4.7}, "In1": {"Vzz_1e21_V_per_m2": 3.64, "asymmetry": 0.0, "Vzz_axis": "along c (towards a neighbouring Zn)", "isotope": "115In", "quadrupole_coupling_size_MHz": 67.9, "highest_NQR_line_MHz": 11.3}, "In2": {"Vzz_1e21_V_per_m2": 10.5, "asymmetry": 0.0, "Vzz_axis": "along c", "isotope": "115In", "quadrupole_coupling_size_MHz": 195, "highest_NQR_line_MHz": 32.5}}}, "ground_state": {"method": "r²SCAN", "program": "dft", "energy_above_hull_meV_per_atom": 4, "magnetic_order": "none"}, "notes_on_the_results": {"notes": ["By Löwdin's projections, In1's p orbital along the axis of Vzz holds 1.01 electrons, and the two across it 1.06 each on average; In2's p orbital along the axis of Vzz holds 0.89 electrons, and the two across it 1.03 each on average. These counts move charge from anions to cations, so they compare only between sites with like neighbours, and to about 0.03 electron. In our tests an imbalance of under 0.2 electron followed the gradient poorly.", "At La, Sc, Zn1 and Zn2, a coarser mesh of k-points may change the gradient by up to a quarter, or by 0.04 × 10²¹ V/m² where it is small."]}, "run_times": {"this_property": ["r²SCAN single point with electric field gradients (6 atoms, 3,564 k-points): 21 s on 16 vCPUs (AMD EPYC).", "r²SCAN single point with electric field gradients (6 atoms, 1,728 k-points): 39 s on 4 vCPUs (AMD EPYC).", "r²SCAN single point (6 atoms, 847 k-points): 24 s on 4 vCPUs (AMD EPYC).", "Together these used 9.8 vCPU-minutes."]}}